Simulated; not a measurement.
{"formula": "FrNpBr6", "space_group": "R-3m", "property": "electric field gradients and quadrupole couplings", "method": {"name": "r²SCAN+U (U = 1 eV on Np)", "program": "dft", "known_error": "In our tests on 74 crystals, none a known magnet or with a U, 83 quadrupole couplings lay typically 10% from the measured ones, but small ones can be far off, and in four salts with nearly degenerate d orbitals Fe's Mössbauer splittings were mostly 1.6 to 3 times too large."}, "notes": ["The gradients are for atoms at rest. Vzz is the tensor's principal value of largest size. A coupling is the size of eQVzz/h, for the isotope's tabulated quadrupole moment Q (Stone, IAEA, INDC(NDS)-0833, 2021).", "Spin–orbit coupling is left out, which can move the gradients at and beside Np. In our tests it moved some heavy elements' by next to nothing, and Bi's in Bi₂Se₃ by over half.", "We haven't compared a gradient at Fr with measurement, so the known error doesn't cover it.", "The remaining notes are on the crystal's structure and ground state.", "Nearly all the compounds of Fr from which the hull is built are copies of like elements' compounds, so a missing competing phase is likelier than usual.", "The ground state's moments on neptunium are the spins alone, without the orbital moments that spin–orbit coupling brings. The real moments on neptunium, and their order, may be quite different, or they may vanish.", "r²SCAN+U can choose the wrong magnetic order, or give one to a crystal that really has none."], "caution": "The crystal's structure or ground state is in some doubt; see the notes after the results.", "structure": {"cell": {"a": 10.684, "c": 9.702}, "sites": [["Fr", "3a", 0, 0, 0], ["Np", "3b", 0, 0, 0.5], ["Br", "18h", 0.1184, 0.8816, 0.6612]], "relaxed_in": "r²SCAN+U (U = 1 eV on Np)", "starting_structure": "a guess, made by putting other elements into another crystal's structure, with its cell estimated from like compounds, by learned potentials and a fit to DFT's volumes"}, "values": {"sites": {"Fr": {"Vzz_1e21_V_per_m2": -3.1, "asymmetry": 0.44}, "Np": {"Vzz_1e21_V_per_m2": null}, "Br": {"Vzz_1e21_V_per_m2": 16.3, "asymmetry": 0.26, "Vzz_axis": "towards a neighbouring Np", "isotope": "79Br", "quadrupole_coupling_size_MHz": 122, "highest_NQR_line_MHz": 61.6}}}, "ground_state": {"method": "r²SCAN+U", "program": "dft", "energy_above_hull_meV_per_atom": 68, "magnetic_order": "antiferromagnetic"}, "notes_on_the_results": {"notes": ["In 10²¹ V/m², Vzz comes out as +2.5 (asymmetry 0.54) at Np. That isn't given as a value, since the f shell may be partly filled, and this calculation can't be relied on for which of its orbitals are filled.", "By Löwdin's projections, Br's p orbital along the axis of Vzz holds 1.64 electrons, and the two across it 1.82 each on average. These counts move charge from anions to cations, so they compare only between sites with like neighbours, and to about 0.03 electron. In our tests an imbalance of under 0.2 electron followed the gradient poorly.", "The gradients are those of the magnetic state, whose order, uneven filling of the orbitals or slight distortion can give a site a gradient or an asymmetry that the structure's symmetry forbids. Where it makes a site's atoms differ, the largest is given. Vzz runs from +15.8 to +16.3 at Br. An NQR line leaves out the hyperfine field of that order, which would split it.", "The remaining notes are on the crystal's structure and ground state.", "An order of the f orbitals strains the crystal by up to 0.8% and shifts atoms by up to 0.01 Å, which is averaged out in the structure that is given.", "The electrons with a U may settle in several states, and this is the lowest that a search found in this cell."]}, "run_times": {"this_property": ["r²SCAN+U single point with electric field gradients (16 atoms, 72 k-points, spin-polarised): 2.1 min on 16 vCPUs (Intel Xeon).", "r²SCAN+U single point (16 atoms, 72 k-points, spin-polarised): 3.6 min on 16 vCPUs (Intel Xeon).", "Together these used 91 vCPU-minutes."]}}